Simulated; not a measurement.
{"formula": "BaPd3In5", "space_group": "Cmcm", "property": "optical response and colour of a metal", "method": {"name": "r²SCAN", "program": "dft", "known_error": "In our tests on 21 metals, its reflectance near 633 nm missed the measured one by 4 percentage points in the median, but by 19 to 28 in copper, TiN and AuAl₂, and in an earlier test by 38 in VN."}, "notes": ["The spectrum is that of independent particles, without local fields or spin–orbit coupling. The free electrons' damping isn't calculated, but taken as 0.1 eV. The transitions between bands are smeared by 0.1 eV, and their lifetimes, which would smooth peaks and dips, are left out.", "A reflectance is a flat surface's at normal incidence, and the colour is that of its mirror reflection in daylight. They and ε are means over polarisations. The film is free-standing and has that mean ε, and the sunlight is AM1.5G. The sphere is far smaller than the wavelength, and a value for a range is a mean over photon energy.", "The lowest plasmon is taken as the first energy at which ε₁ rises through zero with an ε₂ under 2, or under 5 if that zero is sharp. The strongest peak of energy loss can lie far higher. Over 8 eV ε₁ often grazes zero, so the plasmon can be many eV wide, and another zero could have counted. Its energy hasn't been tested against measurement."], "structure": {"cell": {"a": 4.427, "b": 13.92, "c": 14.04}, "sites": [["Ba", "4c", 0, 0.1657, 0.25], ["Pd", "4c", 0, 0.8734, 0.25], ["Pd", "8f", 0, 0.3923, 0.5352], ["In", "4a", 0, 0, 0], ["In", "8f", 0, 0.2047, 0.5682], ["In", "8f", 0, 0.4475, 0.1507]], "relaxed_in": "r²SCAN", "starting_structure": "a calculated one from the Alexandria database"}, "values": {"unscreened_plasma_energy_of_free_electrons_eV": 3.94, "least_unscreened_plasma_energy_over_polarisations_eV": 3.12, "polarisation_of_plasmon_and_onset": "along a", "lowest_plasmon_eV": 10.99, "interband_onset_eV": null, "reflectance_percent": {"450 nm": 48, "550 nm": 53, "633 nm": 64, "650 nm": 65}, "permittivity_at_633_nm": {"ε1": -8.1, "ε2": 11}, "interband_ε2": {"0.5 eV": 89, "0.75 eV": 63, "1 eV": 51, "1.25 eV": 26, "1.5 eV": 17, "2 eV": 10, "3 eV": 9.6, "5 eV": 5.0}, "plasmonic_quality_−ε1/ε2_at_633_nm": 0.75, "colour_CIELAB": {"L*": 79, "a*": 5, "b*": 6, "C*": 8}, "sunlight_absorbed_by_an_opaque_piece_percent": 34, "daylight_through_a_10_nm_film_percent": 38, "width_of_hyperbolic_range_eV": 0.0, "absorption_of_a_small_sphere_in_water_um2_per_um3": {"400 to 700 nm": 25, "700 to 1350 nm": 4.3}, "mean_interband_ε2_from_800_to_2500_nm": 46}, "ground_state": {"method": "r²SCAN", "program": "dft", "energy_above_hull_meV_per_atom": 53, "magnetic_order": "none"}, "notes_on_the_results": {"notes": ["The free electrons' plasma energy is 3.94 eV (4.9 along a, 3.1 along b and 3.6 along c). The plasmon is given for light polarised along a, where the crystal conducts best. With the transitions between bands, the lowest plasmon lies at 10.99 eV, where that polarisation's ε₁ rises through zero and ε₂, with the free electrons' part, is 0.89.", "For light polarised along a, the ε₂ of the transitions between bands is already over 1 at 0.3 eV, the lowest energy that is looked at, so no onset is given. A clear window, in which it stays under 1 just above the plasmon, is looked for only where the plasmon lies under 5 eV.", "At 633 nm, depending on the polarisation, it reflects 64% along a, 60% along b and 69% along c, a contrast of 9 points.", "The absorption of a small sphere of it in water has no strong, clear peak between 0.5 and 5 eV, but rises to 92 μm² per μm³ by 5 eV. The sphere's plasmon needs ε₁ near −3.5 and a small ε₂.", "From 0.72 eV to 0.85 eV, ε₁ is negative for one polarisation and positive for another. But to count as hyperbolic it has to be larger in size than ε₂ in both, and no such range is 0.05 eV wide. Within that stretch it comes nearest at 0.80 eV, where ε is −40 + 58i along a, 3.1 + 62i along b and −38 + 76i along c."]}, "run_times": {"this_property": ["r²SCAN single point with independent-particle optics (18 atoms, 180 k-points, 292 bands, k·p interpolation between the k-points): 3.5 min on 16 vCPUs (Intel Xeon)."]}}